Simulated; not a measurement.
{"formula": "LaNi2ZnAl4", "space_group": "Immm", "property": "plasma frequency and Fermi velocity", "method": {"name": "r²SCAN", "program": "The DFT code and BoltzTraP2 26.3.1", "known_error": "In our tests on 28 metals, its plasma frequencies missed the measured ones by 13% in the median and were mostly too high, most of all in the magnets Fe and FeSn, at 1.7 and 2.6 times the measured."}, "notes": ["BoltzTraP2 interpolated the bands from 268 irreducible k-points. The sums over the Fermi surface are at 300 K, without spin–orbit coupling. The plasma frequency is Drude's, unscreened. All electrons are taken to have one mean free path λ, which isn't calculated. Correlations that make electrons heavier are left out."], "structure": {"cell": {"a": 3.972, "b": 7.033, "c": 9.654}, "sites": [["La", "2a", 0, 0, 0], ["Ni", "4j", 0.5, 0, 0.2594], ["Zn", "2d", 0.5, 0, 0.5], ["Al", "8l", 0, 0.1875, 0.3395]], "relaxed_in": "r²SCAN", "starting_structure": "a calculated one, made by putting other elements into a structure from the Materials Project or the Crystallography Open Database and relaxing it with the learned potential PET-OMat"}, "values": {"plasma_frequency_eV": 4.64, "rms_fermi_velocity_1e5_m_per_s": 6.16, "resistivity_times_mean_free_path_1e-16_ohm_m2": 15.4, "lowest_plasma_frequency_eV": 3.98, "highest_plasma_frequency_eV": 5.26, "resistivity_times_mean_free_path_along_best_axis_1e-16_ohm_m2": 12.2, "resistivity_times_mean_free_path_along_worst_axis_1e-16_ohm_m2": 19.4}, "ground_state": {"method": "r²SCAN", "program": "dft", "energy_above_hull_meV_per_atom": 34, "magnetic_order": "none"}, "notes_on_the_results": {"notes": ["The plasma frequency is 5.26 eV along a, 4.59 along c and 3.98 along b, with a root mean square of 4.64. On their own k-mesh, these sums have 0.37 states per eV and atom at the Fermi level.", "The resistivity times λ is 12.2 × 10⁻¹⁶ Ω m² along a, 16.3 along c and 19.4 along b, with a harmonic mean of 15.4."]}, "run_times": {"this_property": ["r²SCAN single point with band energies (8 atoms, 320 k-points, bands at 98 k-points): 13 s on 4 vCPUs (AMD EPYC).", "r²SCAN single point with band energies, 2 runs (8 atoms, 320 k-points): 10 s (bands at 268 k-points) and 14 s (bands at 320 k-points) on 16 vCPUs (AMD EPYC).", "BoltzTraP2, band interpolation and Boltzmann transport, 2 runs (8 atoms, 5 bands): 9 s (98 irreducible k-points) and 10 s (268 irreducible k-points) on 4 vCPUs (AMD EPYC).", "Together these used 8.5 vCPU-minutes."]}}